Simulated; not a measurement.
{"step": "SiF4* → SiF3* + F*", "face": "Pt(111)", "about": "Part of a network of reactions for the thermal atomic layer deposition of Pt on itself. The slab was cut from the crystal at rev-vdW-DF2's lattice (a = 3.954 Å), and is 6.8 Å thick, with its lowest 50% of atoms held. In rev-vdW-DF2's tests of this slab with Cl, CO and an adatom, a finer k-mesh than the energies' moved an energy of adsorption by up to 0.02 eV (1.5%), a wider cell (where the site was the same) by 0.03 eV (1.7%), and more held layers by 0.04 eV (2.7%), where the percentages are of those energies' mean size.", "method": "Plane-wave PAW DFT in our DFT code. rev-vdW-DF2 made the structures and vibrations, from starts that learned potentials proposed, and r²SCAN+rVV10, optB88-vdW and RPBE are single points on those structures. optB88-vdW is close kin to rev-vdW-DF2, so their agreement shows little, and RPBE has no dispersion, so it binds large fragments too weakly. A star marks what is adsorbed. Each fragment is alone in its cell on a clean face, where a film that grows is crowded and rough. Energies are electronic, with no zero-point energy unless they say so. The slab is Pt76, with its lowest 38 atoms held, in a cell of 1.29 nm² by 25 Å, with a dipole correction. Its k-mesh is 2×2 shifted for structures and 3×3 shifted for energies, which are extrapolated from a Gaussian smearing of 0.2 eV. Each energy had a search for lower electronic states. rev-vdW-DF2's also tested for a magnet, and the other methods have spin only where it found one. Wavenumbers are with the slab held still, so by the reduced mass the stretch of a bond to one of its atoms is too low, by up to about half where that atom is much the lighter. Reactants and products are each at their lowest found, and apart, from runs that aren't among those timed here. For a metal complex that any cycle doses, a whole silane, H2, O2, O3 and N2O, that is only among the forms in which it lands from the gas. Free molecules and solids were relaxed in rev-vdW-DF2 too, in cells and meshes of their own, and each method has one cutoff for them and the slab. Atoms count as bonded within 1.22 times the sum of their covalent radii plus 0.1 Å, and hollows of different stacking aren't told apart.", "search": "The learned potential PET-MAD began 18 scans and 40 guesses with the bonds half made, and refined the lowest. Another learned potential climbed from 32 copies of the lowest tops. DFT tried 2 of the lowest paths, and a lower one may exist. Moves between sites and conformers are taken to be faster than the step. One calculator jumped between all these structures, which is the likely cause of any warning on its trajectory's energy.", "known_errors": ["Against 15 barriers of small molecules on Ru, Rh, Ir and NiAl, derived from measurements (three are those of functionals that match molecular beams, one of them RPBE), the mean absolute error was 0.41 eV (46% of the mean size) in rev-vdW-DF2, 0.50 (55%) in r²SCAN+rVV10, 0.35 (39%) in optB88-vdW and 0.16 (18%) in RPBE. On average rev-vdW-DF2 put the 7 from the gas 0.56 eV (77%) too low, the 5 splittings on the surface 0.29 eV (31%) too low and the 3 recombinations 0.28 eV (22%) too high. In rev-vdW-DF2, 29 differences between them of over 0.2 eV (0.87 on average) were 58% off, and 86% had the right sign. So rev-vdW-DF2 missed our pass mark (0.2 eV and 25%, with differences under 50% off and 85% right in sign). RPBE met it. Trends between faces are barely tested. No measured case had a halogen, a precursor or a large ligand, or was on Mo or a silicide.", "A random 162 steps were searched again on PET-MAD alone, about three times as hard and from another seed. In rev-vdW-DF2 its top was over 0.1 eV lower (about 14% of a typical barrier) in 24, and that much higher in 11. Only 10 of the lower ones were converged saddles that lead to the products, and those were at most 0.5 eV lower.", "As a test of the program alone, VASP made r²SCAN+rVV10 single points on the same structures for 1099 steps of smaller fragments without spin. Its barriers differed from our DFT code's by a mean 0.004 eV (0.6% of their mean size), and by at most 0.03."], "outcome": "The top is a saddle that was converged on DFT's forces, with a negative curvature along its mode. DFT relaxations from its two sides gave the structures before and after it. Those could stop at 0.05 eV/Å, so either may be a shelf and no true minimum.", "top_above_the_reactants_eV": {"rev-vdW-DF2": 1.13, "r²SCAN+rVV10": 1.0, "optB88-vdW": 1.15, "RPBE": 1.54, "range": "0.54 eV, 45% of their mean size (0.15 eV without RPBE)"}, "top_above_the_free_molecule_eV": {"rev-vdW-DF2": 0.91, "r²SCAN+rVV10": 0.67, "optB88-vdW": 0.85, "RPBE": 1.67, "range": "1.00 eV, 98% of their mean size (0.24 eV without RPBE)", "signs": "agree"}, "reaction_energy_eV": {"rev-vdW-DF2": 0.99, "r²SCAN+rVV10": 0.87, "optB88-vdW": 1.03, "RPBE": 1.28, "range": "0.41 eV, 39% of their mean size (0.16 eV without RPBE)", "signs": "agree"}, "rates": {"about": "By transition-state theory, at kT/h over the highest in free energy of the top and the two sides, with no tunnelling, diffusion or count of equivalent paths. Where two fragments meet, a constant is per site, and is to be multiplied by both coverages. The adsorbate's atoms vibrate harmonically on a rigid slab, with imaginary modes and those under 50 cm⁻¹ raised to that, which understates the entropy of what is loosely bound.", "°C": [200, 300, 400], "forward": {"rev-vdW-DF2_zero_point_change_to_the_top_eV": -0.04, "rev-vdW-DF2_prefactor_over_the_top_at_300_°C_per_s": "3.0e+11", "log10_rate_constant_per_s": {"rev-vdW-DF2": [-0.1, 1.9, 3.4], "r²SCAN+rVV10": [1.2, 3.0, 4.3], "optB88-vdW": [-0.4, 1.7, 3.2], "RPBE": [-4.5, -1.7, 0.3], "range": [5.7, 4.7, 4.0], "range_without_RPBE": [1.6, 1.3, 1.1]}}, "backward": {"rev-vdW-DF2_zero_point_change_to_the_top_eV": 0.0, "rev-vdW-DF2_prefactor_over_the_top_at_300_°C_per_s": "9.0e+11", "log10_rate_constant_per_s": {"rev-vdW-DF2": [10.5, 10.7, 10.9], "r²SCAN+rVV10": [10.5, 10.8, 10.9], "optB88-vdW": [10.6, 10.9, 11.0], "RPBE": [9.2, 9.7, 10.0], "range": [1.4, 1.2, 1.0], "range_without_RPBE": [0.1, 0.2, 0.1]}}, "from_the_gas": {"about": "Of an ideal gas that is trapped at every collision, and then either leaves or takes this step, on 15 sites a nm².", "collisions_per_site_and_s_at_10_Pa": [7900.0, 7200.0, 6600.0], "log10_chance_per_collision": {"rev-vdW-DF2": [-13.1, -11.3, -10.0], "r²SCAN+rVV10": [-10.5, -9.1, -8.1], "optB88-vdW": [-12.5, -10.7, -9.5], "RPBE": [-21.2, -17.9, -15.6], "range": [10.7, 8.8, 7.5], "range_without_RPBE": [2.6, 2.2, 1.9]}}}, "in_rev-vdW-DF2": {"apart": {"SiF4*": "no bond to the slab", "F*": "F to 1 Pt", "SiF3*": "Si to 1 Pt"}, "along_the_path": {"before": {"eV_against_the_top_on_the_structures_mesh": -1.09, "parting_F1–Si2_Å": 1.57, "bonded": "no bond to the slab"}, "top": {"eV_against_the_top_on_the_structures_mesh": 0.0, "parting_F1–Si2_Å": 2.2, "bonded": "F to 1 Pt; Si to 1 Pt"}, "after": {"eV_against_the_top_on_the_structures_mesh": -0.12, "parting_F1–Si2_Å": 3.1, "bonded": "F to 1 Pt; Si to 1 Pt"}}, "at_the_top": {"bonds_to_the_slab_Å": {"F1–Pt(s)": [2.05], "Si2–Pt(s)": [2.35]}, "own_bonds_Å": {"F1–Si2": 2.2, "Si2–F3": 1.63, "Si2–F4": 1.6, "Si2–F5": 1.6}, "bader_charge_e": -0.11, "bader_charges_e": {"F1": -0.62, "Si2": 3.02, "F3": -0.84, "F4": -0.83, "F5": -0.83}, "work_function_eV": {"clean": 5.95, "with_it": 6.68}, "d_band_centre_of_the_bonded_atoms_when_clean_eV": -2.18, "largest_move_of_a_slab_atom_Å": 0.13, "wavenumbers_cm-1": "140i 26 61 70 108 164 177 256 290 336 429 451 745 809 920", "structure_Å": "F1 0.00 0.00 2.04; Si2 -1.94 0.94 2.46; F3 -3.37 1.63 2.81; F4 -0.96 1.98 3.16; F5 -2.12 -0.45 3.23; Pt(s) 0.41 -0.12 0.03; Pt(s) -2.17 0.98 0.13"}}, "notes": ["SiF4* is taken as it lands from the gas, with no full bond from its Si to the slab. A form with one may be much lower, and may be the one in which it lands on another face.", "In RPBE the reactant lies above the free molecule at this structure, so that method's rates here mean little."], "run_times": ["a search for a fragment's poses with the learned potential PET-MAD (81 atoms): 363 s on 16 vCPUs (AMD EPYC).", "a search for a step's saddles with the learned potential PET-MAD (81 atoms): 1,288 s on 16 vCPUs (AMD EPYC).", "rev-vdW-DF2 search for a saddle and its ends in our DFT code, with the learned potential PET-MAD choosing the steps, 2 runs (81 atoms): 631 to 685 s each on 16 vCPUs (AMD EPYC, Intel Xeon).", "rev-vdW-DF2 relaxation of a slab in our DFT code (76 atoms): 85 s on 16 vCPUs (Intel Xeon).", "rev-vdW-DF2 single point on a slab in our DFT code, with a search for lower electronic states, 3 runs (76 to 81 atoms): 26 to 1,147 s each on 16 vCPUs (AMD EPYC, Intel Xeon).", "r²SCAN+rVV10 single point on a slab in our DFT code, with a search for lower electronic states, 2 runs (76 to 81 atoms): 200 to 201 s each on 16 vCPUs (AMD EPYC).", "optB88-vdW single point on a slab in our DFT code, with a search for lower electronic states, 2 runs (76 to 81 atoms): 94 to 106 s each on 16 vCPUs (AMD EPYC).", "RPBE single point on a slab in our DFT code, with a search for lower electronic states, 2 runs (76 to 81 atoms): 88 to 117 s each on 16 vCPUs (Intel Xeon).", "searches for saddles and their ends with a learned potential, and not DFT (81 atoms): 32 s on one shared H100.", "rev-vdW-DF2 force constants of an adsorbate by finite differences in our DFT code (81 atoms): 796 s on 16 vCPUs (AMD EPYC)."]}